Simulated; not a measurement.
{"formula": "SmPdGa", "space_group": "Pnma", "property": "Bader charges", "method": {"name": "r²SCAN, with Bader's analysis of the density", "program": "our DFT code", "known_error": "In our tests on ten compounds of lanthanides with 4f in the core, our DFT code's charge on the lanthanide was 0.03 to 0.08 e higher than VASP's, and no other element's differed by more."}, "notes": ["A Bader charge is not an oxidation state: in a salt it's usually smaller, and in an alloy it also counts how the atoms share the space.", "Our own script averages the atoms' charges, and gives any maximum of the density on a bond between two like atoms of a non-metal or metalloid to those atoms.", "Electrons between the atoms, as in an electride, count as an atom's unless the density has a maximum there.", "The remaining notes are on the crystal's structure and ground state.", "Sm is calculated as trivalent, with its 4f electrons held in the core, so their moment and levels are left out. Its PAW file is pslibrary's, regenerated with an added f projector that was set by agreement with VASP."], "caution": "The crystal's structure or ground state is in some doubt; see the notes after the results.", "values": {"mean_charges_e": {"Sm": 1.5, "Pd": -1.25, "Ga": -0.25}, "mean_basin_volumes_Å3": {"Sm": 18.9, "Pd": 23.5, "Ga": 18.5}}, "structure": {"cell": {"a": 7.096, "b": 4.502, "c": 7.617}, "sites": [["Sm", "4c", 0.0198, 0.25, 0.1981], ["Pd", "4c", 0.2889, 0.25, 0.9059], ["Ga", "4c", 0.1754, 0.25, 0.5779]], "relaxed_in": "r²SCAN", "starting_structure": "a calculated one from the Materials Project"}, "ground_state": {"method": "r²SCAN", "program": "our DFT code", "energy_above_hull_meV_per_atom": 0, "magnetic_order_without_4f_moments": "none"}, "notes_on_the_results": {"notes": ["The remaining notes are on the crystal's structure and ground state.", "Learned potentials relaxed some other structures of this formula and put them higher, and DFT didn't calculate them, so one may still be lower."]}, "run_times": {"this_property": ["Our DFT code, r²SCAN single point with Bader charges (12 atoms, 400 k-points): 19 s on 16 vCPUs (AMD EPYC)."]}}